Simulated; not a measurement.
{"series": "Core levels of the products of the adsorption of Ru(C6H6)(chd) on the metals, nitrides and oxides that meet in selective deposition", "what_changes": "the surface", "about": "These values are gathered from the members' own records, and the series may have further members that aren't given here. A pair of members is compared in the methods that have both. The methods disagree on it if two put it in opposite orders, each by more than any stated margin, and it's otherwise too close to tell if one is within that margin. Signs are counted likewise. A percentage is null where the mean size is within the margin. Agreement between methods doesn't show that they're right.", "quantities": [{"quantity": "Ru 3d5/2 binding energy from the Fermi level, in eV", "methods_and_checks": ["Plane-wave PAW DFT in VASP 6.6.1, as the difference of total energies with and without a core hole, corrected on a surface for the hole's periodic images. Each functional takes the same structure, which r²SCAN+rVV10 in our DFT code relaxed, mostly from a learned potential's proposal. Each element's binding energies are tied to one measured line, so the functionals' agreement on their size shows little, and it's their changes between members that test them. The runs have a frozen core, and on our test molecules r²SCAN's 2p shifts of Al, Si, P and S were on average 6 to 7% larger than all-electron PySCF's, by up to 0.6 eV, and some metals' were off by as large a share or more. A small shift whose initial- and final-state parts nearly cancel can be off by a larger one. A member with unlike atoms of an element gives the sort that its note names. Unless the quantity names an element, that atom can be of another element from one member to the next, as the one that binds comes first. Outside metals each face has its own zero, its vacuum level, so a change of binding energy between faces includes that of their potentials, and spectra wouldn't show it as it stands. Members can differ in their site and coverage, and their own records have the known errors."], "members": [{"member": "bare Ru(0001)", "note": "3d5/2 of Ru in C12H13Ru, bonded to 8 C, and to 3 Ru of the surface; its own record has a doubt; its sort is unchecked against measurements", "r²SCAN": 280.08, "RPBE": 280.09, "PBEsol": 280.05}, {"member": "Ru(0001), with a quarter layer of O in hcp hollows (2×2)", "note": "3d5/2 of Ru in C6H8Ru, bonded to 4 C, and to O and 3 Ru of the surface; its sort is unchecked against measurements", "r²SCAN": 279.64, "RPBE": 279.65, "PBEsol": 279.64}, {"member": "Mo(110), with half a layer of O in threefold hollows (2×1)", "note": "3d5/2 of Ru in C6H8Ru, bonded to 4 C, and to O and 3 Mo of the surface; its sort is unchecked against measurements", "r²SCAN": 279.61, "RPBE": 279.62, "PBEsol": 279.6}], "agreement": {"margin": 0.1, "all methods": {"on_each_member's_sign": {"agree": 3, "disagree": 0}, "on_each_pair's_order": {"agree": 2, "disagree": 0, "too_close_to_tell": 1}}, "RPBE against r²SCAN": {"on_each_member's_sign": {"agree": 3, "disagree": 0}, "on_each_pair's_order": {"agree": 2, "disagree": 0, "too_close_to_tell": 1}, "mean_difference": 0.01, "mean_absolute_difference_as_percent_of_the_mean_size": 0.0, "mean_absolute_difference_in_changes_between_members_as_percent_of_their_mean_size": 0.0}, "PBEsol against r²SCAN": {"on_each_member's_sign": {"agree": 3, "disagree": 0}, "on_each_pair's_order": {"agree": 2, "disagree": 0, "too_close_to_tell": 1}, "mean_difference": -0.0133, "mean_absolute_difference_as_percent_of_the_mean_size": 0.0, "mean_absolute_difference_in_changes_between_members_as_percent_of_their_mean_size": 6.4}}}, {"quantity": "shift from free Ru(C6H6)(chd)'s Ru bonded to 10 C, in eV", "methods_and_checks": ["Plane-wave PAW DFT in VASP 6.6.1, as the difference of total energies with and without a core hole, corrected on a surface for the hole's periodic images. Each functional takes the same structure, which r²SCAN+rVV10 in our DFT code relaxed, mostly from a learned potential's proposal. Each element's binding energies are tied to one measured line, so the functionals' agreement on their size shows little, and it's their changes between members that test them. The runs have a frozen core, and on our test molecules r²SCAN's 2p shifts of Al, Si, P and S were on average 6 to 7% larger than all-electron PySCF's, by up to 0.6 eV, and some metals' were off by as large a share or more. A small shift whose initial- and final-state parts nearly cancel can be off by a larger one. A member with unlike atoms of an element gives the sort that its note names. Unless the quantity names an element, that atom can be of another element from one member to the next, as the one that binds comes first. Outside metals each face has its own zero, its vacuum level, so a change of binding energy between faces includes that of their potentials, and spectra wouldn't show it as it stands. Members can differ in their site and coverage, and their own records have the known errors."], "members": [{"member": "bare Ru(0001)", "note": "3d5/2 of Ru in C12H13Ru, bonded to 8 C, and to 3 Ru of the surface; counted from free Ru(C6H6)(chd)'s Ru bonded to 10 C; its own record has a doubt; its sort is unchecked against measurements", "r²SCAN": -0.22, "RPBE": -0.33, "PBEsol": -0.11}, {"member": "Ru(0001), with a quarter layer of O in hcp hollows (2×2)", "note": "3d5/2 of Ru in C6H8Ru, bonded to 4 C, and to O and 3 Ru of the surface; counted from free Ru(C6H6)(chd)'s Ru bonded to 10 C; its sort is unchecked against measurements", "r²SCAN": -0.5, "RPBE": -0.62, "PBEsol": -0.4}, {"member": "Mo(110), with half a layer of O in threefold hollows (2×1)", "note": "3d5/2 of Ru in C6H8Ru, bonded to 4 C, and to O and 3 Mo of the surface; counted from free Ru(C6H6)(chd)'s Ru bonded to 10 C; its sort is unchecked against measurements", "r²SCAN": -0.64, "RPBE": -0.77, "PBEsol": -0.58}], "agreement": {"margin": 0.1, "all methods": {"on_each_member's_sign": {"agree": 3, "disagree": 0}, "on_each_pair's_order": {"agree": 3, "disagree": 0}}, "RPBE against r²SCAN": {"on_each_member's_sign": {"agree": 3, "disagree": 0}, "on_each_pair's_order": {"agree": 3, "disagree": 0}, "mean_difference": -0.12, "mean_absolute_difference_as_percent_of_the_mean_size": 26.5, "mean_absolute_difference_in_changes_between_members_as_percent_of_their_mean_size": 4.8}, "PBEsol against r²SCAN": {"on_each_member's_sign": {"agree": 3, "disagree": 0}, "on_each_pair's_order": {"agree": 3, "disagree": 0}, "mean_difference": 0.09, "mean_absolute_difference_as_percent_of_the_mean_size": 19.9, "mean_absolute_difference_in_changes_between_members_as_percent_of_their_mean_size": 11.9}}}, {"quantity": "C 1s binding energy from the Fermi level, in eV", "methods_and_checks": ["Plane-wave PAW DFT in VASP 6.6.1, as the difference of total energies with and without a core hole, corrected on a surface for the hole's periodic images. Each functional takes the same structure, which r²SCAN+rVV10 in our DFT code relaxed, mostly from a learned potential's proposal. Each element's binding energies are tied to one measured line, so the functionals' agreement on their size shows little, and it's their changes between members that test them. The runs have a frozen core, and on our test molecules r²SCAN's 2p shifts of Al, Si, P and S were on average 6 to 7% larger than all-electron PySCF's, by up to 0.6 eV, and some metals' were off by as large a share or more. A small shift whose initial- and final-state parts nearly cancel can be off by a larger one. A member with unlike atoms of an element gives the sort that its note names. Unless the quantity names an element, that atom can be of another element from one member to the next, as the one that binds comes first. Outside metals each face has its own zero, its vacuum level, so a change of binding energy between faces includes that of their potentials, and spectra wouldn't show it as it stands. Members can differ in their site and coverage, and their own records have the known errors."], "members": [{"member": "bare Ru(0001)", "note": "1s of C in C12H13Ru, bonded to H and 2 C, and to 2 Ru of the surface; its own record has a doubt; its sort is unchecked against measurements", "r²SCAN": 284.69, "RPBE": 284.7, "PBEsol": 284.82}, {"member": "Ru(0001), with a quarter layer of O in hcp hollows (2×2)", "note": "1s of C in C6H8Ru, bonded to H, 2 C and Ru; its sort is unchecked against measurements", "r²SCAN": 283.98, "RPBE": 284.03, "PBEsol": 284.11}, {"member": "Mo(110), with half a layer of O in threefold hollows (2×1)", "note": "1s of C in C6H8Ru, bonded to H, 2 C and Ru; its sort is unchecked against measurements", "r²SCAN": 284.26, "RPBE": 284.29, "PBEsol": 284.37}], "agreement": {"margin": 0.1, "all methods": {"on_each_member's_sign": {"agree": 3, "disagree": 0}, "on_each_pair's_order": {"agree": 3, "disagree": 0}}, "RPBE against r²SCAN": {"on_each_member's_sign": {"agree": 3, "disagree": 0}, "on_each_pair's_order": {"agree": 3, "disagree": 0}, "mean_difference": 0.03, "mean_absolute_difference_as_percent_of_the_mean_size": 0.0, "mean_absolute_difference_in_changes_between_members_as_percent_of_their_mean_size": 5.6}, "PBEsol against r²SCAN": {"on_each_member's_sign": {"agree": 3, "disagree": 0}, "on_each_pair's_order": {"agree": 3, "disagree": 0}, "mean_difference": 0.123, "mean_absolute_difference_as_percent_of_the_mean_size": 0.0, "mean_absolute_difference_in_changes_between_members_as_percent_of_their_mean_size": 2.8}}}, {"quantity": "shift from free Ru(C6H6)(chd)'s C bonded to H, 2 C and Ru, in eV", "methods_and_checks": ["Plane-wave PAW DFT in VASP 6.6.1, as the difference of total energies with and without a core hole, corrected on a surface for the hole's periodic images. Each functional takes the same structure, which r²SCAN+rVV10 in our DFT code relaxed, mostly from a learned potential's proposal. Each element's binding energies are tied to one measured line, so the functionals' agreement on their size shows little, and it's their changes between members that test them. The runs have a frozen core, and on our test molecules r²SCAN's 2p shifts of Al, Si, P and S were on average 6 to 7% larger than all-electron PySCF's, by up to 0.6 eV, and some metals' were off by as large a share or more. A small shift whose initial- and final-state parts nearly cancel can be off by a larger one. A member with unlike atoms of an element gives the sort that its note names. Unless the quantity names an element, that atom can be of another element from one member to the next, as the one that binds comes first. Outside metals each face has its own zero, its vacuum level, so a change of binding energy between faces includes that of their potentials, and spectra wouldn't show it as it stands. Members can differ in their site and coverage, and their own records have the known errors."], "members": [{"member": "bare Ru(0001)", "note": "1s of C in C12H13Ru, bonded to H and 2 C, and to 2 Ru of the surface; counted from free Ru(C6H6)(chd)'s C bonded to H, 2 C and Ru (the mean of 6 such atoms, at 290.33 eV in r²SCAN, which lie from 290.23 to 290.40); its own record has a doubt; its sort is unchecked against measurements", "r²SCAN": -0.6, "RPBE": -0.65, "PBEsol": -0.42}, {"member": "Ru(0001), with a quarter layer of O in hcp hollows (2×2)", "note": "1s of C in C6H8Ru, bonded to H, 2 C and Ru; counted from free Ru(C6H6)(chd)'s C bonded to H, 2 C and Ru (the mean of 2 such atoms, at 289.13 eV in r²SCAN); its sort is unchecked against measurements. Of its like atoms that share a line, only the one with the hole gives the shift. They differ in the gas, so a step to another member can include a change of atom.", "r²SCAN": 0.06, "RPBE": -0.08, "PBEsol": 0.06}, {"member": "Mo(110), with half a layer of O in threefold hollows (2×1)", "note": "1s of C in C6H8Ru, bonded to H, 2 C and Ru; counted from free Ru(C6H6)(chd)'s C bonded to H, 2 C and Ru (the mean of 2 such atoms, at 289.70 eV in r²SCAN); its sort is unchecked against measurements. Of its like atoms that share a line, only the one with the hole gives the shift. They differ in the gas, so a step to another member can include a change of atom.", "r²SCAN": -0.34, "RPBE": -0.47, "PBEsol": -0.33}], "agreement": {"margin": 0.1, "all methods": {"on_each_member's_sign": {"agree": 2, "disagree": 0, "too_close_to_tell": 1}, "on_each_pair's_order": {"agree": 2, "disagree": 0, "too_close_to_tell": 1}}, "RPBE against r²SCAN": {"on_each_member's_sign": {"agree": 2, "disagree": 0, "too_close_to_tell": 1}, "on_each_pair's_order": {"agree": 3, "disagree": 0}, "mean_difference": -0.107, "mean_absolute_difference_as_percent_of_the_mean_size": 32.0, "mean_absolute_difference_in_changes_between_members_as_percent_of_their_mean_size": 13.6}, "PBEsol against r²SCAN": {"on_each_member's_sign": {"agree": 2, "disagree": 0, "too_close_to_tell": 1}, "on_each_pair's_order": {"agree": 2, "disagree": 0, "too_close_to_tell": 1}, "mean_difference": 0.0633, "mean_absolute_difference_as_percent_of_the_mean_size": 19.0, "mean_absolute_difference_in_changes_between_members_as_percent_of_their_mean_size": 27.3}}}, {"quantity": "shift from free Ru(C6H6)(chd)'s C bonded to 2 H and 2 C, in eV", "methods_and_checks": ["Plane-wave PAW DFT in VASP 6.6.1, as the difference of total energies with and without a core hole, corrected on a surface for the hole's periodic images. Each functional takes the same structure, which r²SCAN+rVV10 in our DFT code relaxed, mostly from a learned potential's proposal. Each element's binding energies are tied to one measured line, so the functionals' agreement on their size shows little, and it's their changes between members that test them. The runs have a frozen core, and on our test molecules r²SCAN's 2p shifts of Al, Si, P and S were on average 6 to 7% larger than all-electron PySCF's, by up to 0.6 eV, and some metals' were off by as large a share or more. A small shift whose initial- and final-state parts nearly cancel can be off by a larger one. A member with unlike atoms of an element gives the sort that its note names. Unless the quantity names an element, that atom can be of another element from one member to the next, as the one that binds comes first. Outside metals each face has its own zero, its vacuum level, so a change of binding energy between faces includes that of their potentials, and spectra wouldn't show it as it stands. Members can differ in their site and coverage, and their own records have the known errors."], "members": [{"member": "bare Ru(0001)", "note": "1s of C in C12H13Ru, bonded to 2 H and 2 C; counted from free Ru(C6H6)(chd)'s C bonded to 2 H and 2 C; its own record has a doubt; its sort is unchecked against measurements. With a hole in every cell the work function is under 2 eV, so the species probably draws too many electrons.", "r²SCAN": 0.32, "RPBE": 0.19, "PBEsol": 0.36}, {"member": "Ru(0001), with a quarter layer of O in hcp hollows (2×2)", "note": "1s of C in C6H8Ru, bonded to 2 H and 2 C; counted from free Ru(C6H6)(chd)'s C bonded to 2 H and 2 C; its sort is unchecked against measurements", "r²SCAN": 0.35, "RPBE": 0.22, "PBEsol": 0.35}, {"member": "Mo(110), with half a layer of O in threefold hollows (2×1)", "note": "1s of C in C6H8Ru, bonded to 2 H and 2 C; counted from free Ru(C6H6)(chd)'s C bonded to 2 H and 2 C; its sort is unchecked against measurements", "r²SCAN": 0.14, "RPBE": 0.0, "PBEsol": 0.12}], "agreement": {"margin": 0.1, "all methods": {"on_each_member's_sign": {"agree": 2, "disagree": 0, "too_close_to_tell": 1}, "on_each_pair's_order": {"agree": 2, "disagree": 0, "too_close_to_tell": 1}}, "RPBE against r²SCAN": {"on_each_member's_sign": {"agree": 2, "disagree": 0, "too_close_to_tell": 1}, "on_each_pair's_order": {"agree": 2, "disagree": 0, "too_close_to_tell": 1}, "mean_difference": -0.133, "mean_absolute_difference_as_percent_of_the_mean_size": 49.4, "mean_absolute_difference_in_changes_between_members_as_percent_of_their_mean_size": 4.8}, "PBEsol against r²SCAN": {"on_each_member's_sign": {"agree": 3, "disagree": 0}, "on_each_pair's_order": {"agree": 2, "disagree": 0, "too_close_to_tell": 1}, "mean_difference": 0.00667, "mean_absolute_difference_as_percent_of_the_mean_size": 7.4, "mean_absolute_difference_in_changes_between_members_as_percent_of_their_mean_size": 28.6}}}, {"quantity": "shift from the substrate's own line, of a surface atom that the species has changed, in eV", "methods_and_checks": ["Plane-wave PAW DFT in VASP 6.6.1, as the difference of total energies with and without a core hole, corrected on a surface for the hole's periodic images. Each functional takes the same structure, which r²SCAN+rVV10 in our DFT code relaxed, mostly from a learned potential's proposal. Each element's binding energies are tied to one measured line, so the functionals' agreement on their size shows little, and it's their changes between members that test them. The runs have a frozen core, and on our test molecules r²SCAN's 2p shifts of Al, Si, P and S were on average 6 to 7% larger than all-electron PySCF's, by up to 0.6 eV, and some metals' were off by as large a share or more. A small shift whose initial- and final-state parts nearly cancel can be off by a larger one. A member with unlike atoms of an element gives the sort that its note names. Unless the quantity names an element, that atom can be of another element from one member to the next, as the one that binds comes first. Outside metals each face has its own zero, its vacuum level, so a change of binding energy between faces includes that of their potentials, and spectra wouldn't show it as it stands. Members can differ in their site and coverage, and their own records have the known errors."], "members": [{"member": "bare Ru(0001)", "note": "3d5/2 of surface Ru bonded to H and 9 Ru, and to C of the species; its own record has a doubt; its sort is unchecked against measurements", "r²SCAN": -0.24, "RPBE": -0.23, "PBEsol": -0.21}, {"member": "Ru(0001), with a quarter layer of O in hcp hollows (2×2)", "note": "3d5/2 of surface Ru bonded to 9 Ru, and to Ru of the species; its sort is unchecked against measurements", "r²SCAN": -0.3, "RPBE": -0.28, "PBEsol": -0.26}, {"member": "Mo(110), with half a layer of O in threefold hollows (2×1)", "note": "3d5/2 of surface Mo bonded to O and 10 Mo, and to Ru of the species; its sort is unchecked against measurements", "r²SCAN": 0.2, "RPBE": 0.15, "PBEsol": 0.15}], "agreement": {"margin": 0.1, "all methods": {"on_each_member's_sign": {"agree": 3, "disagree": 0}, "on_each_pair's_order": {"agree": 2, "disagree": 0, "too_close_to_tell": 1}}, "RPBE against r²SCAN": {"on_each_member's_sign": {"agree": 3, "disagree": 0}, "on_each_pair's_order": {"agree": 2, "disagree": 0, "too_close_to_tell": 1}, "mean_difference": -0.00667, "mean_absolute_difference_as_percent_of_the_mean_size": 10.8, "mean_absolute_difference_in_changes_between_members_as_percent_of_their_mean_size": 14.0}, "PBEsol against r²SCAN": {"on_each_member's_sign": {"agree": 3, "disagree": 0}, "on_each_pair's_order": {"agree": 2, "disagree": 0, "too_close_to_tell": 1}, "mean_difference": 0.00667, "mean_absolute_difference_as_percent_of_the_mean_size": 16.2, "mean_absolute_difference_in_changes_between_members_as_percent_of_their_mean_size": 18.0}}}]}